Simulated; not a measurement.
{"formula": "CoSb3", "space_group": "Im-3", "property": "a calculation that gave no result", "of": "the optical frequencies, with the atoms that move in each", "method": {"name": "lattice dynamics at Γ, starting from the crystal as relaxed in r²SCAN-L", "program": "VASP 6.6.1", "in_general": "The harmonic frequencies at the zone centre of the primitive cell are calculated in the ground state's own method and magnetic order, for a metal or an insulator. They leave out the longitudinal shift, anharmonicity and the rest of the zone, so they can't show that a crystal is stable. Against 15 or more crystals' measurements, r²SCAN's and HSE06's highest frequency was typically 2 or 3% off, more if soft. Our DFT code gives the force constants, or VASP the forces on displaced atoms, from which our own scripts take them. The scripts impose the crystal's symmetry and the acoustic sum rule, and find the modes."}, "notes": ["Its times may leave out other runs that it had begun."], "structure": {"cell": {"a": 9.111}, "sites": [["Co", "8c", 0.25, 0.25, 0.25], ["Sb", "24g", 0, 0.158, 0.3344]], "relaxed_in": "r²SCAN-L", "starting_structure": "a measured one from the Crystallography Open Database"}, "notes_on_the_results": {"notes": ["The electrons did not reach self-consistency in VASP."]}, "run_times": {"this_calculation": ["VASP, r²SCAN-L forces in one displaced cell for Γ phonons, with its SCF unconverged (16 atoms, 5×5×5 k-mesh): 84 min on 16 vCPUs (AMD EPYC)."]}}